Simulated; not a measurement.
{"formula": "Zr6NiAu2", "space_group": "P-62m", "property": "optical response and colour of a metal", "method": {"name": "r²SCAN", "program": "dft", "known_error": "In our tests on 21 metals, its reflectance near 633 nm missed the measured one by 4 percentage points in the median, but by 19 to 28 in copper, TiN and AuAl₂, and in an earlier test by 38 in VN."}, "notes": ["The spectrum is that of independent particles, without local fields or spin–orbit coupling. The free electrons' damping isn't calculated, but taken as 0.1 eV. The transitions between bands are smeared by 0.1 eV, and their lifetimes, which would smooth peaks and dips, are left out.", "A reflectance is a flat surface's at normal incidence, and the colour is that of its mirror reflection in daylight. They and ε are means over polarisations. The film is free-standing and has that mean ε, and the sunlight is AM1.5G. The sphere is far smaller than the wavelength, and a value for a range is a mean over photon energy. The dip is the lowest clear local minimum from 390 to 750 nm, and its place is only rough.", "r²SCAN puts the filled d bands of Au too high, so any transitions from them begin too low, in a true metal by some tenths of an eV.", "The lowest plasmon is taken as the first energy at which ε₁ rises through zero with an ε₂ under 2, or under 5 if that zero is sharp. The strongest peak of energy loss can lie far higher. Over 8 eV ε₁ often grazes zero, so the plasmon can be many eV wide, and another zero could have counted. Its energy hasn't been tested against measurement."], "values": {"unscreened_plasma_energy_of_free_electrons_eV": 2.98, "least_unscreened_plasma_energy_over_polarisations_eV": 2.23, "polarisation_of_plasmon_and_onset": "along c", "lowest_plasmon_eV": 14.88, "interband_onset_eV": null, "reflectance_percent": {"450 nm": 53, "550 nm": 60, "633 nm": 55, "650 nm": 55}, "permittivity_at_633_nm": {"ε1": -0.63, "ε2": 21}, "dip_in_reflectance": {"wavelength_nm": 620, "reflectance_percent": 55}, "interband_ε2": {"0.5 eV": 98, "0.75 eV": 64, "1 eV": 41, "1.25 eV": 30, "1.5 eV": 27, "2 eV": 21, "3 eV": 12, "5 eV": 7.5}, "plasmonic_quality_−ε1/ε2_at_633_nm": 0.03, "colour_CIELAB": {"L*": 81, "a*": -4, "b*": 4, "C*": 6}, "sunlight_absorbed_by_an_opaque_piece_percent": 39, "daylight_through_a_10_nm_film_percent": 21, "width_of_hyperbolic_range_eV": 0.0, "absorption_of_a_small_sphere_in_water_um2_per_um3": {"400 to 700 nm": 16, "700 to 1350 nm": 5.0}, "mean_interband_ε2_from_800_to_2500_nm": 48}, "structure": {"cell": {"a": 7.919, "c": 3.36}, "sites": [["Zr", "3f", 0.4017, 0, 0], ["Zr", "3g", 0.7536, 0, 0.5], ["Ni", "1a", 0, 0, 0], ["Au", "2d", "1/3", "2/3", 0.5]], "relaxed_in": "r²SCAN", "starting_structure": "a calculated one from the Alexandria database"}, "ground_state": {"method": "r²SCAN", "program": "dft", "energy_above_hull_meV_per_atom": 61, "magnetic_order": "none"}, "notes_on_the_results": {"notes": ["The free electrons' plasma energy is 2.98 eV (2.2 across c and 4.1 along c). The plasmon is given for light polarised along c, where the crystal conducts best. With the transitions between bands, the lowest plasmon lies at 14.88 eV, where that polarisation's ε₁ rises through zero and ε₂, with the free electrons' part, is 0.74.", "Up to 8 eV, the mean ε₂ of the transitions between bands has a local peak of 8.7 at 5.4 eV. For light polarised along c, the ε₂ of the transitions between bands is already over 1 at 0.3 eV, the lowest energy that is looked at, so no onset is given. A clear window, in which it stays under 1 just above the plasmon, is looked for only where the plasmon lies under 5 eV.", "At 633 nm, by axis, ε is 1.4 + 20i across c and −4.7 + 24i along c. Depending on the polarisation, it reflects 53% across c and 61% along c, a contrast of 8 points.", "Between 0.5 and 5 eV, a small sphere of it in water absorbs with its most prominent peak at 4.68 eV, where its cross-section for each volume is 65 μm² per μm³ and ε is −2.3 + 6.1i for the polarisation that absorbs most. The sphere's plasmon needs ε₁ near −3.5 and a small ε₂.", "From 1.69 eV to 2.20 eV, ε₁ is negative for one polarisation and positive for another, and that is the widest of several such stretches. But to count as hyperbolic it has to be larger in size than ε₂ in both, and no such range is 0.05 eV wide. Within that stretch it comes nearest at 2.08 eV, where ε is 3.5 + 21i across c and −7.9 + 24i along c."]}, "run_times": {"this_property": ["r²SCAN single point with independent-particle optics (9 atoms, 468 k-points, 154 bands, k·p interpolation between the k-points): 98 s on 4 vCPUs (AMD EPYC)."]}}